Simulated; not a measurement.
{"material": "amorphous Sb₄₀Te₆₀", "family": "selector and phase-change alloys", "design": {"base": "Te", "second": "Sb", "second_percent": 40, "third": null, "third_percent": 0, "fourth": null, "fourth_percent": 0}, "nominal_atomic_percent": {"Sb": 40.0, "Te": 60.0}, "method": "A learned potential (a NEP) cooled 6 melts of about 100 atoms (starting temperature 1200 K) at 2.1 to 6.3 K/ps, under 0.3 GPa, and another, PET-MAD, annealed them. r²SCAN+rVV10 then relaxed each glass's atoms and volume at 0 K. The melts were cooled under a load, which was chosen to bring six trial glasses near their measured densities. So fast a quench leaves more disorder than a real glass has, and the composition may really crystallise or unmix. The cells were relaxed in r²SCAN+rVV10 at one k-point, without spin, first by VASP and then more tightly by our DFT code, which moved a cell's atoms by up to 0.94 Å. The density, the neighbours, the spectrum and HSE06's levels are our DFT code's, of the cells as it left them. The moduli, the formation energy and any dielectric constant are VASP's, of the cells as VASP had left them. A cell counts as relaxed if no force is over 0.15 eV/Å. A learned potential proposes how the ions follow a strain or a field, and directions in which it slides are pinned. That can leave one cell's modulus a fifth too high. The moduli are Voigt's averages, an upper bound. Neighbours are counted within 0.4 Å of the sum of their covalent radii but not across four-membered rings, and their means are over the atoms. The mean bond length averages each kind of bond's median. The formation energy is from the elements' crystals and molecules, whose runs had their own cutoff and k-meshes, with no correction. The electrons' responses are plain r²SCAN's. The spectrum is our DFT code's, of independent electrons on a 2×2×2 mesh, with the empty bands raised by HSE06's shift. Tauc's line is fitted where α is 100,000 to 400,000 per cm. The index is at 1550 nm, from that spectrum alone. The index leaves out the defects' absorption, below the Tauc gap or under 0.25 eV in r²SCAN. From that cut up to the foot of the range of Tauc's fit, or to 0.2 eV above the cut if that is higher, ε₂ is capped by a curve of Tauc's form, (1 − cut/E)², which is scaled to meet the spectrum there, so that ε₂ falls to zero with no step. That shape is a choice. The index's standard error holds the cut and the cap still. A nearly gapless cell's index can be a fifth from the others'.", "check_against_measurements": {"summary": "Against measurements on chalcogenide films and glasses, this method's mean error, and its root-mean-square error in a change, were: density 3% low and 4% (32 cases, and 1 with no value); Young's modulus 14% low and 20% (32 cases); index 7% high and 11% (18 cases); dielectric constant κ 4% high and 24% (8 cases, and 2 with no value); Tauc gap 22% low and 29% (27 cases). Over amorphous materials of all sorts, they were 1% high and 2% for 50 bond lengths, and 1% high and 13% for 53 coordination numbers. Between like materials the Tauc gap did no better than predicting no change. There were too few cases to judge dielectric constant κ. No formation energy or thermal conductivity was compared. The check didn't have the cap on the spectrum, or our DFT code's relaxation, spectra and levels, so the errors with those are untested.", "properties": {"density": {"bar": "met", "least_change_taken_as_resolved": "10%"}, "Young's modulus": {"bar": "missed, with an error in a change of 20%, against a bar of 13% and 44% for predicting no change", "least_change_taken_as_resolved": "22%"}, "refractive index": {"bar": "missed, with an error in a change of 11%, against a bar of 3.5% and 22% for predicting no change", "least_change_taken_as_resolved": "13%"}, "mean bond length": {"bar": "missed, with an error in a change of 2.7% among films, against a bar of 2% and 22% for predicting no change", "least_change_taken_as_resolved": "4%"}, "mean coordination number": {"bar": "missed, with an error in a change of 13% (15% among films), against a bar of 10% and 69% for predicting no change", "least_change_taken_as_resolved": "17%"}}, "failed": {"Tauc gap, between like materials": "an error in a change of 29%, against a bar of 9% and 24% for predicting no change"}}, "caution": "Some of these results are doubtful; see the notes after them.", "density_g_per_cm3": {"mean": 5.851, "standard_error": 0.028, "cells": 5}, "youngs_modulus_gpa": null, "refractive_index": null, "tauc_gap_ev": {"mean": 0.689, "standard_error": 0.039, "cells": 5}, "mean_coordination": {"mean": 2.672, "standard_error": 0.02, "cells": 5}, "mean_bond_length_angstrom": {"mean": 2.891, "standard_error": 0.005, "cells": 5}, "formation_energy_ev_per_atom": {"mean": 0.005, "standard_error": 0.002, "cells": 5}, "reuss_lower_bound_on_youngs_modulus_gpa": null, "neighbours": {"Sb": {"Sb": {"number": 0.26, "median_distance_angstrom": 2.961}, "Te": {"number": 3.07, "median_distance_angstrom": 2.892}}, "Te": {"Sb": {"number": 2.047, "median_distance_angstrom": 2.892}, "Te": {"number": 0.187, "median_distance_angstrom": 2.81}}}, "spectrum": {"note": "Near and below the gap it includes the defect states that so fast a quench leaves. There one cell's transition can dominate, and so coarse a mesh can exaggerate it.", "photon_energy_ev": [0.2, 0.7, 1.2, 1.7, 2.2, 2.7, 3.2, 3.7], "epsilon_2": [0.0, 2.919, 10.494, 19.582, 24.554, 22.76, 18.902, 14.641]}, "each_cells_hse06_gap_between_levels_at_gamma_ev": null, "hse06_shift_of_the_spectrum_ev": 0.256, "each_cells_refractive_index": [null, 4.673, 4.936, 5.192, 5.185], "notes_on_the_results": {"why_null": "Values of refractive_index and each_cells_refractive_index that aren't known to be sound are left out. Values of each_cells_hse06_gap_between_levels_at_gamma_ev, youngs_modulus_gpa and reuss_lower_bound_on_youngs_modulus_gpa that aren't known to be sound are left out.", "remarks": ["5 of the 6 melts showed Bragg peaks at first, and ended amorphous only when cooled again, faster.", "1 of the 6 melts ended with crystallites or stacked layers, and is left out.", "Cell 1 gave no response to a field. As VASP had left it, its gap in r²SCAN is under 0.25 eV on the spectrum's finer mesh, which is too narrow for a finite field, and its response is left out.", "Cell 3 gave no response to a field. As VASP had left it, its electrons didn't converge along every axis, and its response is left out.", "Cell 4 gave no response to a field. As VASP had left it, its gap in r²SCAN is under 0.25 eV, which is too narrow for a finite field.", "HSE06's highest filled and lowest empty levels at Γ may be a defect's.", "HSE06's shift is how much further apart it puts the six levels on each side of the gap, on average, than r²SCAN does.", "Tauc's line is fitted to the cells' mean r²SCAN spectrum of independent electrons, raised by HSE06's shift, where α is 100,000 to 400,000 cm⁻¹.", "The cells that have a spectrum have a mean density of 5.851 g/cm³."]}, "run_times": ["melt and quench on a learned NEP in LAMMPS, and an anneal on PET-MAD-S 1.6, 6 runs (100 atoms): 768 to 848 s each on 4 vCPUs (Intel Xeon).", "r²SCAN+rVV10 relaxation in our DFT code, 5 runs (100 atoms): 87 to 525 s each on 8 vCPUs (AMD EPYC, Intel Xeon).", "r²SCAN optical spectrum and HSE06 levels in our DFT code, 5 runs (100 atoms): 216 to 451 s each on 16 vCPUs (Intel Xeon)."]}